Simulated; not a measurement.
{"formula": "CaGe4O9", "space_group": "C2", "property": "point defect", "of": {"defect": "interstitial Ca"}, "method": {"name": "r²SCAN supercell at one k-point, searched from several starting structures in PBEsol, relaxed in VASP, given its energies by single points in our DFT code, corrected for its size, and set against HSE06's band edges", "program": "VASP 6.6.1 for the supercells' structures, with our DFT code for their energies, our DFT code for the band edges and the permittivity, and pydefect 0.10.1 for the correction", "known_error": "This sort of defect wasn't checked systematically, but donors' levels deeper than 0.1 eV were 0.4 eV from measured ones on average, and anion vacancies' 0.6 eV; formation energies were 0.5 eV off for Schottky and Frenkel pairs, nearly all in halides, and a like calculation of neutral oxygen vacancies was 0.8 eV off. All those tests but the oxygen vacancies' had VASP's energies for the supercells, and not our DFT code's. The cells weren't relaxed again in our DFT code, which would usually change the energies only slightly."}, "notes": ["Charges from +2 to 0 were calculated, in a supercell of 70 atoms whose images lie 10.1 Å apart. There, at one mean-value k-point, away from Γ, VASP relaxed seven defect structures with PBEsol, and then, with r²SCAN, the best at each charge that the defect held. A relaxation stops, often at its first step in the second functional, once it is predicted to gain under 4 meV more in the first or 8 meV in the second, and that gain is counted. One that runs out of steps may have up to 50 meV left. The size correction (after Kumagai and Oba) uses a static permittivity of 11.2 to 12.0 by axis.", "Only its likeliest places were calculated, so a lower one may have been missed. Only the nearest neighbours are listed, so longer bonds may be left out. HSE06 often makes so wide a gap too narrow, by a few tenths of an eV or, in the widest, by over 2 eV, so levels may lie further from one edge or both than is given, and one just inside the true gap may be missed. The edges' error also passes into the formation energies of charged states, and of those with a shallow or localised carrier.", "The remaining notes are on the crystal's structure and ground state.", "The gap in r²SCAN is typically 20 to 30% too narrow, by our tests."], "caution": "Some of these results are doubtful; see the notes after them.", "structure": {"cell": {"a": 7.208, "b": 11.119, "c": 4.715, "beta": 116.13}, "sites": [["Ca", "2a", 0, 0, 0], ["Ge", "2a", 0, 0.6865, 0], ["Ge", "2b", 0, 0.5105, 0.5], ["Ge", "4c", 0.2249, 0.286, 0.3173], ["O", "2a", 0, 0.2295, 0], ["O", "4c", 0.1051, 0.8168, 0.8467], ["O", "4c", 0.1441, 0.5718, 0.8755], ["O", "4c", 0.2017, 0.4211, 0.4918], ["O", "4c", 0.2218, 0.6731, 0.4023]], "relaxed_in": "r²SCAN", "starting_structure": "a calculated one from the Open Quantum Materials Database"}, "values": {"host_band_gap_eV": 5.17, "stable_charges": [2, 1], "further_charges_may_be_stable": true, "transition_levels": [{"charges": "+2/+1", "above_valence_band_eV": null, "below_conduction_band_eV": null}], "formation_energy_with_fermi_level_at_valence_band_top_eV": {"+2": -6.49, "+1": null}, "formation_energy_with_fermi_level_in_mid_gap_eV": -1.32, "growth_for_these_energies": {"favours_the_defect": "most", "chemical_potentials_from_elements_at_0_K_eV": {"Ca": -4.64}, "in_equilibrium_with": ["the phases into which the crystal would decompose, in its place", "elemental Ge", "solid GeO₂ from the Materials Project", "solid CaGe₂O₅ from the Materials Project"]}, "opposite_growth": {"chemical_potentials_from_elements_at_0_K_eV": {"Ca": -6.27}, "in_equilibrium_with": ["the phases into which the crystal would decompose, in its place", "O₂ gas at 1000 K and 1 bar", "solid GeO₂ from the Materials Project", "solid CaGe₂O₅ from the Materials Project"], "adds_to_formation_energy_eV": 1.63}, "unpaired_electrons": {"+2": 0, "+1": 1}}, "ground_state": {"method": "r²SCAN", "program": "our DFT code", "energy_above_hull_meV_per_atom": 27, "magnetic_order": "none"}, "notes_on_the_results": {"notes": ["Aligned by the mean electrostatic potential, HSE06's valence-band top lies 0.84 eV below r²SCAN's, and its conduction-band bottom 0.33 eV above r²SCAN's, whose gap is 4.00 eV with the supercell's settings. Unless it is said below, a deep level stays put while those edges move, so its depth changes by that edge's shift.", "The formation energies and levels are from single points in our DFT code with r²SCAN, at the same k-point, on the structures that VASP relaxed: the perfect cell's and the defect's at a charge of +2, and also as the trapped electron distorts it. The elements' energies are our DFT code's too, as the chemical potentials are. The structures, the spins, the orbitals that decide which states count, the band masses and the relaxation that follows a capture are VASP's. So are r²SCAN's own gap and band edges above.", "It isn't known whether the defect can turn negative.", "At a charge of +2, it has 6 O at 2.36 to 2.63 Å, and 2 Ca atoms have moved 1.4 to 1.7 Å away from it. At a charge of +1 the defect has the localised electron. 29% of its orbital is on one Ge, with 45% in all on three O nearby. The Ge's 4 bonds to O, of 1.76 to 1.79 Å, lengthen by between 0.05 and 0.14 Å. The Ge moves 0.33 Å relative to those neighbours.", "These energies put the crystal 27 meV per atom above its competing phases of other formulas, which is within the functional's error, so it is taken as level with them, which narrows the chemical potentials' range or fixes them. From its element at 0 K, whatever else that would form, it costs 4.64 eV less.", "The following capture's numbers are only for information, and aren't settled, since the energy of one of its two charges isn't. At a charge of +1 the defect can capture a hole from the valence-band top, which frees 4.69 eV. The atoms then move, by 4.2 amu^½ Å in mass-weighted distance, and give 2.33 eV to phonons, so the emission peaks at 2.35 eV. Of that relaxation, 0.41 eV is the correction for the cell's size, mostly for the ions' polarisation beyond it. The motion and its forces are only those within the cell. By the forces that set off that motion, the phonons' mean energy is 53 meV, and so the Huang–Rhys factor is 44. That makes the band 0.83 eV wide at half its height in the cold, and 0.94 eV at 300 K. The two states' parabolas cross 0.59 eV up, which is the classical barrier to capture without light. Any error in HSE06's gap passes into these energies.", "At a charge of +1 the electron is loosely trapped. In our tests such ones came out up to 1.1 eV deeper than in HSE06, so that charge's energy and levels aren't settled. Whether a charge more negative than +1 is stable isn't known, since that turns on an energy that this method can't give.", "These numbers aren't settled, and are only for information. With the Fermi level at the valence-band top, the formation energy came out at −1.80 eV at a charge of +1 and 3.33 eV or less at 0. A bound isn't a run's energy, but that of the next charge with a weakly bound carrier added. A localised carrier's energy is from an orbital of the distorted cell without it, and moves with its band edge from r²SCAN to HSE06. Counted from the valence-band top, the runs put the level (+2/+1) at 4.69 eV.", "O₂ is taken as no richer than at 1000 K and 1 bar, and all else is at 0 K. With the Fermi level less than 3.24 eV above the valence-band top its energy is below zero, so it would form until it had pushed the Fermi level back."]}, "run_times": {"this_property": ["Our DFT code, r²SCAN single point, 4 runs: from 13 s (14 atoms, 60 k-points) to 56 s (70 atoms, 1 k-point) on 4 vCPUs, summing to 2.6 min.", "Our DFT code, HSE06 single point with band energies (14 atoms, 36 k-points, bands at 3 k-points): 48 s on 16 vCPUs (AMD EPYC).", "Our DFT code, r²SCAN single point with band energies, 2 runs (14 atoms, 105 k-points): 20 s (bands at 4 k-points) and 33 s (bands at 15 k-points) on 4 vCPUs.", "Our DFT code, r²SCAN DFPT Γ-point phonons, permittivity and Born charges with their ground state (14 atoms, 60 k-points, further k-points of its own for the field's response): 36 s on 16 vCPUs (AMD EPYC).", "pydefect, finite-size charge corrections, 14 runs: 2 to 3 s each on 4 vCPUs (AMD EPYC), summing to 33 s.", "Its runs, timed or not, include those on the perfect crystal, and any on an element, but not those behind its hull of competing phases."]}}